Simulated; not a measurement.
{"formula": "Rh2GeSi", "space_group": "Pmn2_1", "property": "electric field gradients and quadrupole couplings", "method": {"name": "r²SCAN", "program": "dft", "known_error": "In our tests on 74 crystals, 83 quadrupole couplings of various elements lay typically 10% from the measured ones, and within 25% four times in five, though small ones can be far off."}, "notes": ["The gradients are for atoms at rest. Vzz is the tensor's principal value of largest size. A coupling is the size of eQVzz/h, for the isotope's tabulated quadrupole moment Q (Stone, IAEA, INDC(NDS)-0833, 2021). A site's number counts its element's sites in the structure's order."], "caution": "Some of these results are doubtful; see the notes after them.", "values": {"sites": {"Rh1": {"Vzz_1e21_V_per_m2": 6.4, "asymmetry": 0.53}, "Rh2": {"Vzz_1e21_V_per_m2": 5.74, "asymmetry": 0.73}, "Ge": {"Vzz_1e21_V_per_m2": -8.81, "asymmetry": 0.56, "Vzz_axis": "at 23° to its shortest bond (to Rh)", "isotope": "73Ge", "quadrupole_coupling_size_MHz": 41.8, "highest_NQR_line_MHz": 6.78}, "Si": {"Vzz_1e21_V_per_m2": -3.24, "asymmetry": 0.36}}}, "structure": {"cell": {"a": 3.174, "b": 5.627, "c": 6.421}, "sites": [["Rh", "2a", 0, 0.24, 0], ["Rh", "2a", 0, 0.7543, 0.0956], ["Ge", "2a", 0, 0.5634, 0.7407], ["Si", "2a", 0, 0.0608, 0.3603]], "relaxed_in": "r²SCAN", "starting_structure": "a calculated one from the Open Quantum Materials Database"}, "ground_state": {"method": "r²SCAN", "program": "dft", "energy_above_hull_meV_per_atom": 14, "magnetic_order": "none"}, "notes_on_the_results": {"notes": ["By Löwdin's projections, Ge's p orbital along the axis of Vzz holds 1.00 electrons, and the two across it 0.86 each on average. These counts move charge from anions to cations, so they compare only between sites with like neighbours, and to about 0.03 electron. In our tests an imbalance of under 0.2 electron followed the gradient poorly.", "At Rh1, Rh2 and Si, a coarser mesh of k-points may change the gradient by up to a quarter, or by 0.04 × 10²¹ V/m² where it is small.", "The remaining notes are on the crystal's structure and ground state.", "The crystal lies 14 meV per atom above another structure of this formula, one from OQMD in space group P2_1/c."]}, "run_times": {"this_property": ["r²SCAN single point with electric field gradients, 2 runs (8 atoms): 21 s (1,568 k-points) and 29 s (3,240 k-points) on 16 vCPUs.", "r²SCAN single point (8 atoms, 792 k-points): 76 s on 4 vCPUs (Intel Xeon).", "Together these used 18 vCPU-minutes."]}}